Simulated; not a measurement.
{"formula": "La11In9Al4", "space_group": "Cmmm", "property": "relaxed structure and formation energy", "method": {"name": "r²SCAN", "program": "dft", "known_error": "On alloys and other crystals with few anions or none in our tests, it missed measured formation enthalpies by 0.05 eV per atom and volumes by 1.5% on average. Its competing phases and elements may have used any of our builds. Put on one zero, their energies agreed within 0.13 meV per atom in nine of ten, but about one magnetic run in fifty ended in another state."}, "notes": ["A learned potential took the relaxation's first steps, and DFT finished it. No distortion of lower symmetry was looked for, except any that an order of spins or orbitals brings, so the crystal may be unstable against one.", "The hull is built from a list of measured and predicted phases of these elements, in the same method. Most of those were relaxed by a learned potential and then loosely by DFT, which in a few left the potential's cell as it was.", "The states at the Fermi level are averaged over about 0.1 eV.", "A label such as La1 counts that element's sites, in the structure's order.", "The formation energy is relative to double hcp La, tetragonal In and fcc Al.", "Our list of phases has no other structure of this formula, so none was compared."], "values": {"formation_energy_eV_per_atom": -0.574, "energy_above_hull_meV_per_atom": 57, "cohesive_energy_eV_per_atom": 3.87, "band_gap_eV": 0.0, "states_at_fermi_level_per_eV_per_atom": 0.56, "unenhanced_sommerfeld_coefficient_mJ_per_K2_per_mol_of_atoms": 1.32, "density_g_per_cm3": 6.35, "volume_Å3_per_atom": 29.06, "magnetic_order": "none", "dimensions_of_bonding": 3, "is_polar": false, "nearest_neighbours_Å": {"In–Al": 2.89, "La–La": 3.21, "La–Al": 3.22, "La–In": 3.42}, "neighbours": {"La1": "8 In at 3.45 Å and 2 La at 3.65 Å", "La2 and La4": "4 Al at 3.22 to 3.23 Å, 6 In at 3.48 to 3.72 Å and 2 La at 3.85 to 3.88 Å", "La3": "3 La (2 at 3.33 and 1 at 3.65 Å) and 8 In (4 at 3.46 and 4 at 3.70 Å)", "La5": "4 La (2 at 3.21 to 3.33 and 2 at 3.85 to 3.88 Å), 2 Al at 3.24 Å and 6 In (2 at 3.42, 2 at 3.43 and 2 at 3.53 Å) [distorted cuboctahedron]", "In1": "4 Al at 3.03 Å and 8 La (4 at 3.64 and 4 at 3.72 Å) [cuboctahedron]", "In2 and In3": "1 Al at 2.89 to 2.96 Å, 1 In at 3.05 to 3.16 Å and 8 La at 3.42 to 3.70 Å", "Al": "3 In (1 at 2.89, 1 at 2.96 and 1 at 3.03 Å) and 6 La (2 at 3.22, 2 at 3.23 and 2 at 3.24 Å)"}, "lowest_mixture_of_other_formulas": [{"formula": "LaIn", "space_group": "I4/mmm", "share_of_atoms": 0.75, "formation_energy_eV_per_atom": -0.66, "structure_is_from": "our own calculations"}, {"formula": "LaAl2", "space_group": "Fd-3m", "share_of_atoms": 0.25, "formation_energy_eV_per_atom": -0.541, "structure_is_from": "the Materials Project"}], "energy_above_that_mixture_meV_per_atom": 57}, "structure": {"cell": {"a": 14.202, "b": 21.373, "c": 4.596}, "sites": [["La", "2a", 0, 0, 0], ["La", "4g", 0.2943, 0, 0], ["La", "4i", 0, 0.1707, 0], ["La", "4i", 0, 0.3681, 0], ["La", "8p", 0.2345, 0.1756, 0], ["In", "2c", 0.5, 0, 0.5], ["In", "8q", 0.1075, 0.2686, 0.5], ["In", "8q", 0.1428, 0.074, 0.5], ["Al", "8q", 0.1522, 0.4005, 0.5]], "relaxed_in": "r²SCAN", "before_relaxation": {"source": "a calculated one from the Alexandria database", "space_group": "Cmmm", "cell": {"a": 14.233, "b": 21.383, "c": 4.58}, "sites": [["La", "2a", 0, 0, 0], ["La", "4g", 0.2933, 0, 0], ["La", "4i", 0, 0.1699, 0], ["La", "4i", 0, 0.3669, 0], ["La", "8p", 0.2358, 0.175, 0], ["In", "2c", 0.5, 0, 0.5], ["In", "8q", 0.1087, 0.2669, 0.5], ["In", "8q", 0.1411, 0.0747, 0.5], ["Al", "8q", 0.1512, 0.4009, 0.5]]}}, "notes_on_the_results": {"notes": ["No lower state came from starting with parallel or opposed spins."]}, "run_times": {"relaxation_and_ground_state": ["The learned potential PET-MAD, first guess at the structure, which DFT may not use (24 atoms): 14 s on 4 vCPUs (Intel Xeon).", "r²SCAN single point, 2 runs (24 atoms): 39 s (48 k-points, light settings) and 49 s (16 k-points, spin-polarised) on 4 vCPUs (Intel Xeon).", "r²SCAN single point, 9 runs: from 20 s (24 atoms, 48 k-points, spin-polarised, light settings) to 44 s (48 atoms, 24 k-points, spin-polarised, light settings) on 16 vCPUs, summing to 4.7 min.", "r²SCAN relaxation (24 atoms, 72 k-points, 6 steps): 47 s on 16 vCPUs (Intel Xeon).", "r²SCAN single point with band energies (24 atoms, 81 k-points, bands at 86 k-points): 95 s on 16 vCPUs (Intel Xeon).", "Together these used 2.0 vCPU-hours."]}}